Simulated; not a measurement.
{"formula": "Li2ZnGe", "space_group": "F-43m", "property": "effective masses", "method": {"name": "r²SCAN without spin–orbit coupling or phonons, as the bare bands' conductivity masses, averaged over each edge's carriers at 300 K", "program": "The DFT code and BoltzTraP2 26.3.1", "known_error": "In our tests against HSE06 with spin–orbit coupling, r²SCAN's mean masses were 8% off for the electrons of 12 semiconductors and 13% off for the holes of nine, which were mostly too light."}, "notes": ["The distance to the next band is the least at one k-point, among the states within 0.1 eV of the edge.", "Spin–orbit coupling splits a degenerate valence top, and in our tests on nine cubic crystals made the holes' density-of-states mass 1.8 times lighter.", "The remaining notes are on the crystal's structure and ground state.", "A real form can lie above another if it is made at high pressure or temperature. DFT can also misrank two forms, as r²SCAN puts rutile above anatase, and hcp Co above bcc."], "caution": "The crystal's structure or ground state is in some doubt; see the notes after the results.", "structure": {"cell": {"a": 6.099}, "sites": [["Li", "4a", 0, 0, 0], ["Li", "4c", 0.25, 0.25, 0.25], ["Zn", "4b", 0.5, 0.5, 0.5], ["Ge", "4d", 0.75, 0.75, 0.75]], "relaxed_in": "r²SCAN", "starting_structure": "a measured one from the Crystallography Open Database"}, "values": {"electron_mass_mₑ": 0.41, "electron_density_of_states_mass_mₑ": 0.95, "effective_density_of_conduction_states_at_300_K_per_cm3": 2.3e+19, "conduction_bottom_at": "X", "distance_to_the_next_conduction_band_eV": 0.6, "hole_mass_mₑ": 0.14, "hole_density_of_states_mass_mₑ": 1.0, "effective_density_of_valence_states_at_300_K_per_cm3": 2.7e+19, "valence_top_at": "Γ", "distance_to_the_next_valence_band_eV": 0.0}, "ground_state": {"method": "r²SCAN", "program": "dft", "energy_above_hull_meV_per_atom": 25, "magnetic_order": "none"}, "notes_on_the_results": {"notes": ["Three bands meet at the valence top, to within 5 meV.", "The remaining notes are on the crystal's structure and ground state.", "The crystal lies 25 meV per atom above another structure of this formula, one from the Materials Project in space group P-3m1.", "In r²SCAN, a gap as narrow as this crystal's is often half the real one, or less."]}, "run_times": {"this_property": ["r²SCAN single point with band energies, 7 runs (4 atoms, 7×7×7 k-mesh): from 3 s (bands at 1 k-point) to 9 s (bands at 320 k-points) on 4 vCPUs (AMD EPYC), summing to 44 s.", "BoltzTraP2, band interpolation and Boltzmann transport (4 atoms, 4 bands, 672 irreducible k-points): 60 s on 4 vCPUs (AMD EPYC).", "Together these used 6.9 vCPU-minutes."]}}